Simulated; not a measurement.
{"formula": "VOF2", "space_group": "P1", "property": "relaxed structure and formation energy", "method": {"name": "r²SCAN+U (U = 1 eV on V)", "program": "dft", "known_error": "On oxides and halides with a U in our tests, it missed measured formation enthalpies by 0.03 eV per atom and volumes by 1% on average. Its competing phases and elements may have used any of our builds. Put on one zero, their energies agreed within 0.13 meV per atom in nine of ten, but about one magnetic run in fifty ended in another state."}, "notes": ["The hull is built from a list of measured and predicted phases of these elements, in the same method. Most of those were relaxed by a learned potential and then loosely by DFT, which in a few left the potential's cell as it was.", "The energies of the metals with a U, and of O₂, F₂ and Cl₂, each have a shift that is fitted to measured formation enthalpies.", "In our tests on fluorides of Cr and Co, the method favoured the metal's higher valence by about 0.2 eV per metal atom, which bears on the energy above the hull.", "A label such as V1 counts that element's sites, in the structure's order.", "The formation energy is relative to V's fitted energy, O₂'s fitted energy and F₂'s fitted energy.", "In our tests on five chlorides and bromides, the gap in r²SCAN with a U was up to 1.5 eV too narrow. We have tested no fluoride, whose gap may be several eV too narrow.", "r²SCAN+U can choose the wrong magnetic order, or give one to a crystal that really has none."], "caution": "Some of these results are doubtful; see the notes after them.", "structure": {"cell": {"a": 5.121, "b": 5.12, "c": 13.101, "alpha": 89.46, "beta": 89.8, "gamma": 60.45}, "sites": [["V", "1a", 0, 0, 0], ["V", "1a", 0.0147, 0.9595, 0.4949], ["V", "1a", 0.3048, 0.3315, 0.8373], ["V", "1a", 0.3417, 0.3588, 0.3287], ["V", "1a", 0.6331, 0.6385, 0.6662], ["V", "1a", 0.693, 0.6684, 0.1625], ["O", "1a", 0.0876, 0.679, 0.4187], ["O", "1a", 0.0996, 0.2494, 0.9134], ["O", "1a", 0.348, 0.74, 0.5876], ["O", "1a", 0.4194, 0.5562, 0.2491], ["O", "1a", 0.5858, 0.4296, 0.7512], ["O", "1a", 0.9014, 0.7495, 0.0879], ["F", "1a", 0.0057, 0.3825, 0.2514], ["F", "1a", 0.249, 0.1001, 0.4227], ["F", "1a", 0.2672, 0.6677, 0.9177], ["F", "1a", 0.3204, 0.9363, 0.0905], ["F", "1a", 0.4218, 1.0027, 0.7434], ["F", "1a", 0.6021, 0.9694, 0.2645], ["F", "1a", 0.6642, 0.2673, 0.4234], ["F", "1a", 0.6775, 0.0667, 0.9126], ["F", "1a", 0.7288, 0.3352, 0.0811], ["F", "1a", 0.7533, 0.9202, 0.5874], ["F", "1a", 0.9235, 0.3355, 0.5871], ["F", "1a", 0.9978, 0.5975, 0.7466]], "relaxed_in": "r²SCAN+U (U = 1 eV on V)", "before_relaxation": {"source": "a calculated one from the Materials Project", "space_group": "P1", "cell": {"a": 5.085, "b": 5.089, "c": 13.092, "alpha": 89.39, "beta": 89.7, "gamma": 60.5}, "sites": [["V", "1a", 0, 0, 0], ["V", "1a", 0.0172, 0.958, 0.4961], ["V", "1a", 0.3067, 0.3301, 0.8369], ["V", "1a", 0.3403, 0.3617, 0.3291], ["V", "1a", 0.6348, 0.6352, 0.6667], ["V", "1a", 0.6924, 0.6694, 0.1627], ["O", "1a", 0.0881, 0.6727, 0.4184], ["O", "1a", 0.0939, 0.2475, 0.9144], ["O", "1a", 0.3464, 0.7326, 0.5865], ["O", "1a", 0.4173, 0.5655, 0.2489], ["O", "1a", 0.5897, 0.417, 0.7515], ["O", "1a", 0.9079, 0.7515, 0.0869], ["F", "1a", 0.0105, 0.3764, 0.2508], ["F", "1a", 0.2561, 0.0923, 0.4219], ["F", "1a", 0.2703, 0.6658, 0.9179], ["F", "1a", 0.3219, 0.9433, 0.0891], ["F", "1a", 0.4127, 0.9986, 0.7434], ["F", "1a", 0.6097, 0.973, 0.2645], ["F", "1a", 0.6674, 0.2694, 0.4226], ["F", "1a", 0.6768, 0.0582, 0.9134], ["F", "1a", 0.7249, 0.3373, 0.0804], ["F", "1a", 0.7471, 0.9219, 0.5867], ["F", "1a", 0.9308, 0.3305, 0.5865], ["F", "1a", 0.9938, 0.6014, 0.7467]]}}, "values": {"formation_energy_eV_per_atom": -2.854, "energy_above_hull_meV_per_atom": 26, "band_gap_eV": 1.26, "gap_is_direct": true, "least_direct_gap_eV": 1.26, "density_g_per_cm3": 3.5, "volume_Å3_per_atom": 12.45, "magnetic_order": "ferromagnetic", "kind_of_order_is_decided_in_this_method": false, "net_moment_μB_per_formula_unit": 1.0, "dimensions_of_bonding": 3, "is_polar": true, "nearest_neighbours_Å": {"V–O": 1.63, "V–F": 1.85}, "neighbours": {"V1": "4 F (1 at 1.90, 1 at 1.91 and 2 at 1.92 Å) and 2 O at 1.95 and 1.96 Å [VF₄O₂ octahedron]", "V2 and V4": "2 O (1 at 1.63 to 1.64 and 1 at 1.92 to 1.94 Å) and 4 F at 1.88 to 2.13 Å [VO₂F₄ octahedron, uneven bonds, angles 81 to 100°]", "V3 and V6": "2 O (1 at 1.64 and 1 at 2.07 to 2.09 Å) and 4 F at 1.90 to 1.97 Å [VO₂F₄ octahedron, uneven bonds, angles 81 to 99°]", "V5": "2 O at 1.63 and 1.65 Å (103° apart) and 4 F at 1.85 to 2.09 Å [VO₂F₄ octahedron, uneven bonds, angles 76 to 103°]", "O1, O2, O3, O4, O5 and O6": "2 V (1 at 1.63 to 1.65 and 1 at 1.92 to 2.09 Å) (150 to 165° apart)", "F1, F2, F3, F4, F6, F7, F8, F9, F10 and F12": "2 V at 1.88 to 2.09 Å (137 to 159° apart)", "F5": "2 V at 1.93 and 1.94 Å (166° apart)", "F11": "2 V at 1.85 and 2.13 Å (144° apart)"}, "shortest_distances_of_other_pairs_Å": {"V–V": 3.47}, "lowest_mixture_of_other_formulas": [{"formula": "V4O5F7", "space_group": "P1", "share_of_atoms": 0.5, "formation_energy_eV_per_atom": -2.772, "structure_is_from": "the Materials Project"}, {"formula": "V4O3F9", "space_group": "P1", "share_of_atoms": 0.5, "formation_energy_eV_per_atom": -2.96, "structure_is_from": "the Materials Project"}], "energy_above_that_mixture_meV_per_atom": 12}, "measured": ["Measured on VOF2 (phase not stated): density 3.396 g/cm³ (293 K, pycnometry)."], "notes_on_the_results": {"notes": ["DFT reaches this structure both by itself and after a learned potential has taken the relaxation's first steps. No distortion of lower symmetry was looked for, except any that an order of spins or orbitals brings, so the crystal may be unstable against one.", "Through its 2 O and 4 F, each V shares corners with 6 V (V–O/F–V 137 to 166°).", "The crystal lies 26 meV per atom above another structure of this formula, one from our own calculations in space group Cc. That structure has a formation energy of −2.880 eV per atom and 12.3 Å³ per atom, and is listed with 8 atoms in its primitive cell. On its own mesh of k-points, that structure's gap is 1.3 eV in r²SCAN+U (a full calculation may find another magnetic order, and a gap that differs by about 1 eV).", "The magnetic order is undecided, since the lowest states are too close to rank with confidence.", "Occupations of the d shells' natural orbitals, out of 1 for each spin, with U = 1 eV on V: V1, majority 0.92 × 2, 0.23, 0.22, 0.14 and minority 0.21, 0.19, 0.10, 0.08 × 2; V2, majority 0.96, 0.36, 0.31, 0.26, 0.22 and minority 0.29, 0.21, 0.20, 0.18, 0.09; V3, majority 0.98, 0.36, 0.34, 0.31, 0.19 and minority 0.29, 0.19, 0.18 × 2, 0.08; V4, majority 0.95, 0.35, 0.29, 0.28, 0.21 and minority 0.30, 0.22, 0.21, 0.20, 0.08. Other sites are left out.", "The electrons with a U may settle in several states, and this is the lowest that a search found in this cell.", "The band gap is direct, at the zone-boundary point k = (0.5, 0, 0). Both edges of the gap belong to the majority spin. The valence bands are as high at the zone-boundary point k = (0.5, 0.5, 0), to within 0.01 eV. Here k is in the reciprocal axes of the conventional cell."]}, "run_times": {"relaxation_and_ground_state": ["The learned potential PET-OMat, first guess at the structure, which DFT may not use (24 atoms): 19 s on 4 vCPUs (AMD EPYC).", "r²SCAN+U single point, 65 runs (spin-polarised): from 11 s (24 atoms, 24 k-points, light settings) to 4.1 min (48 atoms, 96 k-points) on 16 vCPUs (AMD EPYC), summing to 57 min.", "r²SCAN+U single point (24 atoms, 40 k-points, light settings): 27 s on 4 vCPUs (AMD EPYC).", "r²SCAN+U search for the lowest filling of the orbitals, 3 runs (24 atoms, 9 k-points, spin-polarised, light settings): 30 s to 5.8 min each on 4 vCPUs (AMD EPYC), summing to 8.5 min.", "r²SCAN+U relaxation, 10 runs (spin-polarised): from 41 s (24 atoms, 24 k-points, 9 steps) to 3.6 min (48 atoms, 16 k-points, 8 steps) on 16 vCPUs (AMD EPYC), summing to 16 min.", "r²SCAN+U single point with band energies, 2 runs (24 atoms, 192 k-points, spin-polarised): 80 s (bands at 44 k-points) and 1.9 min (bands at 130 k-points) on 16 vCPUs (AMD EPYC).", "Together these used 21 vCPU-hours."]}}